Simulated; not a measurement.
{"formula": "Ba2RuF8", "space_group": "C2/m", "property": "electric field gradients and quadrupole couplings", "method": {"name": "r²SCAN", "program": "dft", "known_error": "In our tests on 74 crystals, none a known magnet or with a U, 83 quadrupole couplings lay typically 10% from the measured ones, but small ones can be far off, and in four salts with nearly degenerate d orbitals Fe's Mössbauer splittings were mostly 1.6 to 3 times too large."}, "notes": ["The gradients are for atoms at rest. Vzz is the tensor's principal value of largest size. A coupling is the size of eQVzz/h, for the isotope's tabulated quadrupole moment Q (Stone, IAEA, INDC(NDS)-0833, 2021). A site's number counts its element's sites in the structure's order.", "The gradients are those of the magnetic state, whose order, uneven filling of the orbitals or slight distortion can give a site a gradient or an asymmetry that the structure's symmetry forbids. Where it makes a site's atoms differ, the largest is given. An NQR line leaves out the hyperfine field of that order, which would split it.", "The remaining notes are on the crystal's structure and ground state.", "r²SCAN can choose the wrong magnetic order, or give one to a crystal that really has none."], "caution": "The crystal's structure or ground state is in some doubt; see the notes after the results.", "structure": {"cell": {"a": 10.683, "b": 7.989, "c": 4.94, "beta": 110.08}, "sites": [["Ba", "4i", 0.3356, 0, 0.6385], ["Ru", "2a", 0, 0, 0], ["F", "4i", 0.1071, 0, 0.7702], ["F", "4i", 0.4097, 0, 0.1922], ["F", "8j", 0.1191, 0.1691, 0.2455]], "relaxed_in": "r²SCAN", "starting_structure": "a calculated one from the Alexandria database"}, "values": {"sites": {"Ba": {"Vzz_1e21_V_per_m2": 12.2, "asymmetry": 0.28, "Vzz_axis": "along b", "isotope": "137Ba", "quadrupole_coupling_size_MHz": 69.6, "highest_NQR_line_MHz": 35.3}, "Ru": {"Vzz_1e21_V_per_m2": 16.4, "asymmetry": 0.03, "isotope": "101Ru", "quadrupole_coupling_size_MHz": 183, "highest_NQR_line_MHz": 54.8}, "F1": {"Vzz_1e21_V_per_m2": 12.4, "asymmetry": 0.06}, "F2": {"Vzz_1e21_V_per_m2": 0.55, "asymmetry": 0.2}, "F3": {"Vzz_1e21_V_per_m2": 14.1, "asymmetry": 0.17}}}, "ground_state": {"method": "r²SCAN", "program": "dft", "energy_above_hull_meV_per_atom": 36, "magnetic_order": "antiferromagnetic", "kind_of_order_is_decided_in_this_method": false}, "notes_on_the_results": {"notes": ["The remaining notes are on the crystal's structure and ground state.", "The magnetic order is undecided, since the lowest states are too close to rank with confidence.", "The gap depends on the order: in r²SCAN and on the same k-points, another state, with a net moment of 2.0 μB per formula unit, has a gap that is 0.07 eV narrower.", "Without a U, the gap in r²SCAN of a compound with moments on an open d shell can be several times too narrow.", "The ground state leaves out spin–orbit coupling, which is strong on Ru, and can change or remove the moments, and with them the order and any gap."]}, "run_times": {"this_property": ["r²SCAN single point with electric field gradients (22 atoms, 128 k-points, spin-polarised): 40 s on 16 vCPUs (AMD EPYC)."]}}